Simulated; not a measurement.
{"formula": "Cm2GeCl2", "space_group": "P-3m1", "property": "relaxed structure and formation energy", "method": {"name": "r²SCAN+rVV10", "program": "dft", "known_error": "On compounds of Pa to Cm in our tests, with or without rVV10, it missed over 50 measured formation enthalpies by 0.07 to 0.08 eV per atom and 147 volumes by 2.2% on average."}, "notes": ["DFT took every step of the relaxation. No distortion of lower symmetry was looked for, except any that an order of spins or orbitals brings, so the crystal may be unstable against one.", "The values with spin–orbit coupling rest on a further run, with no atom moved and the spins started along c. All the others leave it out. With Pa to Cm we haven't tested the coupling's effect on the formation energy against measurement, and it can differ much between functionals and between programs.", "The hull is built from a list of measured and predicted phases of these elements, in the same method. Most of those were relaxed by a learned potential and then loosely by DFT, which in a few left the potential's cell as it was.", "In our tests the cohesive energies of Th to Cm missed by up to 1 eV per atom.", "The density takes Cm's mass number as 247.", "Our list of phases has no other structure of this formula, so none was compared.", "Nearly all the compounds of Cm from which the hull is built are copies of like elements' compounds, so a missing competing phase is likelier than usual.", "Curium has no stable isotope, so this crystal is radioactive.", "Its gap is called direct or indirect in the zone of the magnetic cell, which is twice as large as the crystal's primitive cell and folds its bands.", "r²SCAN+rVV10 can choose the wrong magnetic order, or give one to a crystal that really has none."], "caution": "Some of these results are doubtful; see the notes after them.", "values": {"formation_energy_eV_per_atom": -1.773, "energy_above_hull_meV_per_atom": 9, "cohesive_energy_eV_per_atom": 4.77, "band_gap_eV": 0.37, "gap_is_direct": false, "least_direct_gap_eV": 0.4, "density_g_per_cm3": 7.71, "volume_Å3_per_atom": 27.46, "magnetic_order": "antiferromagnetic", "kind_of_order_is_decided_in_this_method": true, "net_moment_μB_per_formula_unit": 0.0, "formation_energy_with_spin_orbit_eV_per_atom": -1.746, "band_gap_with_spin_orbit_eV": 0.33, "dimensions_of_bonding": 2, "is_polar": false, "nearest_neighbours_Å": {"Cm–Cl": 2.87, "Cm–Ge": 2.92}, "neighbours": {"Cm": "3 Cl at 2.87 Å and 3 Ge at 2.92 Å", "Ge": "6 Cm at 2.92 Å [octahedron]", "Cl": "3 Cm at 2.87 Å"}, "lowest_mixture_of_other_formulas": [{"formula": "CmCl3", "space_group": "P6_3/m", "share_of_atoms": 0.533, "formation_energy_eV_per_atom": -2.631}, {"formula": "Cm4Ge3", "space_group": "I-43d", "share_of_atoms": 0.467, "formation_energy_eV_per_atom": -0.813, "structure_is_by_analogy": true}], "energy_above_that_mixture_meV_per_atom": 9}, "structure": {"cell": {"a": 4.192, "c": 9.019}, "sites": [["Cm", "2d", "1/3", "2/3", 0.1819], ["Ge", "1a", 0, 0, 0], ["Cl", "2d", "1/3", "2/3", 0.6473]], "relaxed_in": "r²SCAN+rVV10", "before_relaxation": {"source": "a guess, made by putting other elements into another crystal's structure, with its cell estimated from like compounds, by learned potentials and a fit to DFT's volumes", "space_group": "P-3m1", "cell": {"a": 4.201, "c": 8.994}, "sites": [["Cm", "2d", "1/3", "2/3", 0.1677], ["Ge", "1a", 0, 0, 0], ["Cl", "2d", "1/3", "2/3", 0.6744]]}}, "notes_on_the_results": {"notes": ["Through its 3 Cl, Cm shares corners with 6 Cm (Cm–Cl–Cm 94°). That count leaves out Ge.", "The strongest bonds, judged by their lengths, form layers, and the shortest contact between those is Cl–Cl at 3.59 Å.", "The formation energy is relative to antiferromagnetic distorted double hcp Cm, diamond Ge and Cl₂ molecules.", "Spin–orbit coupling changes the gap by at most a third, and on average narrows the direct gaps by under a third of the least one, so the bands are taken not to be inverted by it.", "In r²SCAN+rVV10, a gap as narrow as this crystal's is often half the real one, or less."]}, "run_times": {"relaxation_and_ground_state": ["r²SCAN+rVV10 single point, 6 runs (spin-polarised): from 27 s (5 atoms, 288 k-points, light settings) to 50 s (10 atoms, 144 k-points, light settings) on 4 vCPUs (Intel Xeon), summing to 3.7 min.", "r²SCAN+rVV10 single point, 5 runs (10 atoms, 144 k-points, spin-polarised, light settings): 17 to 33 s each on 16 vCPUs (Intel Xeon), summing to 2.0 min.", "r²SCAN+rVV10 relaxation, 4 runs (spin-polarised): from 51 s (5 atoms, 375 k-points, 9 steps) to 3.4 min (10 atoms, 432 k-points, 6 steps) on 16 vCPUs (Intel Xeon), summing to 7.6 min.", "r²SCAN+rVV10 single point with band energies, 4 runs (10 atoms, spin-polarised): from 33 s (48 k-points, bands at 11 k-points) to 2.7 min (432 k-points, bands at 45 k-points) on 16 vCPUs (Intel Xeon), summing to 6.7 min.", "r²SCAN+rVV10+SOC single point with band energies, 2 runs (10 atoms, 48 k-points): 3.4 min (bands at 11 k-points) and 4.9 min (with a search for the band edges over many further k-points) on 16 vCPUs.", "Together these used 6.8 vCPU-hours."]}}